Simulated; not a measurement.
{"formula": "CuSb2F12", "space_group": "P-1", "property": "surface energy and band edges", "of": {"face": "(0 1 0)", "termination": "2 F (out of 6 F), with Sb at 1.06 Å, 4 F (out of 6 F) at 2.21 Å and Cu at 3.40 Å beneath it as cut"}, "method": {"name": "r²SCAN+rVV10 on a slab, with HSE06 for the band edges that are marked so", "program": "dft", "known_error": "Magnets with a gap are untested, and on ten faces of other crystals ionisation energies were on average 0.8 eV too low in r²SCAN and 0.4 eV off in HSE06, and up to 1.7 and 1.1 too low."}, "notes": ["The slab was started in the crystal's magnetic order, and no other was tried at the face.", "Layers, chains or molecules can stay where the learned potential left them, with forces under the limit, so the outer atoms' moves are unsure.", "The moments are sizes, for each element's outermost atoms, however deep those lie. Each is within a sphere whose radius is about 0.4 of its atom's shortest bond, so a change in that bond at the face changes the value by that alone.", "The cut isn't flat, but goes round some atoms.", "The cut breaks 4.8 Sb–F (1.97 Å) bonds per nm², for the two new faces together.", "The slab's atoms weren't shaken in DFT, so any distortion that orders the orbitals at the face may have been missed. In our tests with a U on six faces whose ions have a choice of orbitals, shaking lowered two surface energies, by 12 and 23%.", "The slab is bare and stoichiometric. A learned potential (PET-OMat) chose its cut and starting positions, from which r²SCAN+rVV10 relaxed it, with its middle held. A reconstruction may have been missed.", "The values leave out spin–orbit coupling.", "The remaining notes are on the crystal's structure and ground state.", "Without a U, the gap in r²SCAN+rVV10 of a compound with moments on an open d shell can be several times too narrow.", "r²SCAN+rVV10 can choose the wrong magnetic order, or give one to a crystal that really has none."], "caution": "Some of these results are doubtful; see the notes after them.", "structure": {"cell": {"a": 4.925, "b": 5.277, "c": 8.494, "alpha": 75.34, "beta": 88.61, "gamma": 63.9}, "sites": [["Cu", "1a", 0, 0, 0], ["Sb", "2i", 0.2257, 0.5126, 0.7313], ["F", "2i", 0.1914, 0.2591, 0.2783], ["F", "2i", 0.1915, 0.2524, 0.9382], ["F", "2i", 0.1945, 0.2552, 0.6271], ["F", "2i", 0.2644, 0.7372, 0.8751], ["F", "2i", 0.2952, 0.7491, 0.5501], ["F", "2i", 0.3502, 0.7251, 0.2062]], "relaxed_in": "r²SCAN+rVV10", "starting_structure": "a guess, made by putting other elements into another crystal's structure, and relaxing or resizing it with learned potentials", "slab": {"atoms": 150, "thickness_A": 22.8, "surface_cell": {"a": 8.49, "b": 9.85, "gamma": 91.4}}}, "values": {"surface_energy_J_per_m2": 0.29, "ionisation_energy_eV": 9.56, "electron_affinity_eV": 8.33, "ionisation_energy_hse06_eV": 11.68, "electron_affinity_hse06_eV": 6.95, "gap_at_face_eV": 1.23, "tensile_surface_stress_averaged_over_directions_N_per_m": 0.2, "outer_atoms_move_out_from_slab_middle_A": {"F": {"least": -0.31, "greatest": 0.29}}, "moment_within_spheres_of_topmost_atoms_μB": {"Cu": 0.8}, "their_moment_within_spheres_in_the_crystal_μB": {"Cu": 0.8}}, "ground_state": {"method": "r²SCAN+rVV10", "program": "dft", "energy_above_hull_meV_per_atom": 0, "magnetic_order": "antiferromagnetic"}, "notes_on_the_results": {"notes": ["Relaxing forms new Sb–F bonds of 2.00 Å in place of severed ones.", "It moves F atoms by up to 3.1 Å, so the values are of a face that has rearranged, and may no longer end as it was cut.", "Another cut of this face gives 0.36 J/m²."]}, "run_times": {"this_property": ["The learned potential PET-OMat, first guess at the structure, which DFT may not use (30 atoms): 9 s on 4 vCPUs (Intel Xeon).", "The learned potential PET-OMat, screening and relaxations of candidate slabs, 4 runs: from 2.9 min (at most 96 atoms, 1 face) to 12 min (at most 96 atoms, 12 faces) on 16 vCPUs, summing to 26 min.", "r²SCAN+rVV10 relaxation in a fixed cell, 8 runs (spin-polarised, cell with vacuum): from 35 s (60 atoms, 6 k-points, 5 steps) to 4.8 min (150 atoms, 4 k-points, 7 steps) on 16 vCPUs, summing to 20 min.", "r²SCAN+rVV10 single point, 15 runs (spin-polarised): from 11 s (30 atoms, 36 k-points) to 3.3 min (150 atoms, 9 k-points, cell with vacuum) on 16 vCPUs, summing to 17 min.", "r²SCAN+rVV10 single point with band energies, 5 runs (spin-polarised): from 9 s (30 atoms, 24 k-points, bands at 1 k-point) to 8.7 min (150 atoms, 9 k-points, bands at 17 k-points, cell with vacuum) on 16 vCPUs (AMD EPYC), summing to 21 min.", "HSE06 single point with band energies (30 atoms, 24 k-points, bands at 1 k-point, spin-polarised): 87 s on 16 vCPUs (AMD EPYC).", "HSE06 single point, 4 runs (spin-polarised, cell with vacuum): from 3.5 min (60 atoms, 6 k-points) to 7.0 min (90 atoms, 4 k-points) on 16 vCPUs (AMD EPYC), summing to 22 min.", "Together these used 29 vCPU-hours.", "These runs were for 4 cuts of its faces together."]}}